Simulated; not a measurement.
{"title": "In in place of Al, by its depth in AlAs(110)", "sort": "surface segregation", "process": "epitaxy on AlAs from the vapour, or its doping, pretreatment or contamination", "equation": "In (deep) + Al (shallow) → In (shallow) + Al (deep)", "surface": "AlAs(110): unreconstructed, and the face of cleavage rather than the usual one of growth. It is clean.", "series": [{"series": "surface segregation, as the crystal changes (dopant: In; its sublattice: cation sites; face: (110); cover: none)", "what_changes": "the crystal", "here": "AlAs"}, {"series": "surface segregation, as the dopant changes (its sublattice: cation sites; crystal: AlAs; face: (110); cover: none)", "what_changes": "the dopant", "here": "In"}, {"series": "surface segregation, as the face changes (dopant: In; its sublattice: cation sites; crystal: AlAs; cover: none)", "what_changes": "the face", "here": "(110)"}], "method": {"slab": "The slab has 9 atomic layers, and was built at the bulk's r²SCAN+rVV10 lattice constants. Its lowest layer is held, as is the underside's ending of H. The top's reconstruction and cover were chosen, and weren't tested against others. The dopant was relaxed from the lattice's sites. No other form, such as an interstitial, was searched for. For this record DFT relaxed all but the 24 held atoms of the slab's 120 (Al₅₃InAs₅₄H₁₂), in a periodic cell of 12.02 by 11.33 Å at 90° (1.36 nm²) that is 30 Å high.", "dft": "Plane-wave PAW DFT in our DFT code, with a cutoff of 510 eV (around which the plane waves fade out), a 2×2 mesh of k-points shifted from Γ by 0.5 and 0.5 of a step, Gaussian smearing of 0.02 eV and a dipole correction. Structures were converged on r²SCAN+rVV10's own forces, to 0.03 eV/Å unless a doubt says otherwise, by our optimiser, in which a learned potential only chooses the next point. Each energy is then a single point with a search for lower electronic states, magnetic ones included. The values in HSE06-D3(BJ), rev-vdW-DF2, RPBE and ωB97M-V are such single points on r²SCAN+rVV10's structures, and not those methods' own minima or saddles. RPBE has no dispersion term, so can put a state that dispersion binds, as it does a large adsorbed molecule, far too high.", "search": "Each slab was relaxed by DFT from the built lattice, with no search for rebuilt forms, so a lower form may exist."}, "known_errors": ["This sort of step missed our check against measurements. Against 6 measured segregation enthalpies on Si(001) and Ge(001), r²SCAN+rVV10 was off by 0.29 eV on average (53% of their mean size), and too low in 4. On the same structures the error was 0.30 eV (53%) in HSE06-D3(BJ), 0.26 eV (47%) in rev-vdW-DF2, 0.28 eV (51%) in RPBE. Of 9 differences over 0.3 eV between those cases, r²SCAN+rVV10 had the right sign in 8, and was off by 0.39 eV (72%) on average. The references are all one laboratory's, from growth that may not have reached equilibrium, and no compound was checked.", "On our structures, mostly of non-metals, VASP's single points repeated 133 of r²SCAN+rVV10's barriers to 0.008 eV on average (1% of their mean size), and 159 reaction energies to 0.012 eV (1%). A finer k-mesh moved such values by under 0.01 eV on average (under 1%), and by 0.17 eV at most.", "Segregation energies can depend more on the k-mesh than that average, where the dopant gives a carrier. A dopant can also give its carrier to the surface's own states, and its energy then needn't have levelled off by the deep reference's layer.", "Energies are electronic ones, extrapolated to no smearing, with no zero-point, thermal or entropy terms and no spin–orbit coupling. They hold for this slab and coverage, and the slab's size wasn't varied for this case."], "values": [{"quantity": "segregation energy to the top atomic layer", "definition": "The neutral slab's energy with the In atom there, less that with it in the sixth atomic layer, so it's negative where the shallower site is favoured. There is one In atom to 136 Å² of the face, so neither state is the dilute bulk's.", "eV": {"r²SCAN+rVV10": -0.34, "HSE06-D3(BJ)": -0.35, "rev-vdW-DF2": -0.39, "RPBE": -0.43, "ωB97M-V": -0.31}, "agreement": "The slab's 4 methods with dispersion agree on the sign, and span 0.08 eV, or 24% of r²SCAN+rVV10's value. RPBE, without dispersion, has the same sign as r²SCAN+rVV10."}, {"quantity": "segregation energy to the second atomic layer", "definition": "As for the value before, at this site.", "eV": {"r²SCAN+rVV10": -0.05, "HSE06-D3(BJ)": -0.02, "rev-vdW-DF2": -0.08, "RPBE": -0.09, "ωB97M-V": -0.03}, "agreement": "The slab's 4 methods with dispersion agree on the sign, and span 0.06 eV. RPBE, without dispersion, has the same sign as r²SCAN+rVV10."}, {"quantity": "segregation energy to the third atomic layer", "definition": "As for the value before, at this site.", "eV": {"r²SCAN+rVV10": -0.03, "HSE06-D3(BJ)": -0.03, "rev-vdW-DF2": -0.03, "RPBE": -0.02, "ωB97M-V": -0.03}, "agreement": "The slab's 4 methods with dispersion agree on the sign, and span 0.00 eV."}, {"quantity": "segregation energy to the fourth atomic layer", "definition": "As for the value before, at this site.", "eV": {"r²SCAN+rVV10": 0.0, "HSE06-D3(BJ)": 0.0, "rev-vdW-DF2": 0.0, "RPBE": -0.01, "ωB97M-V": 0.0}, "agreement": "The slab's 4 methods with dispersion span 0.00 eV."}], "states": {"about": "All of these are r²SCAN+rVV10's, unless a key names another method. An atom's number is its place in the cell, and a bonded neighbour is any atom within about 1.3 times the sum of the covalent radii, which at a saddle can be a mere contact. A slab's gap and edges are those of the whole thin slab at its k-points, surface states and underside included, so they aren't the material's own. Those points omit Γ, so they can overstate even the slab's gap, and serve only to compare states. The dipole is the whole cell's, and is positive where its positive end is on top.", "each": [{"state": "In in the top atomic layer", "formula": "Al₅₃InAs₅₄H₁₂", "forms_relaxed_by_dft": 1, "bonded_neighbours_Å": {"In8": "As5 2.58, As4 2.58, As20 2.59"}, "bader_charges_e": {"In8": 0.77}, "gap_eV": {"r²SCAN+rVV10": 1.77, "HSE06-D3(BJ)": 2.1}, "band_edges_from_the_vacuum_eV": {"r²SCAN+rVV10": {"highest_filled": -5.71, "lowest_empty": -3.94}, "HSE06-D3(BJ)": {"highest_filled": -5.89, "lowest_empty": -3.78}}, "dipole_e_Å": 0.06, "positions_Å": "As4 1.87 3.89 23.61; As5 6.15 3.89 23.61; In8 4.01 5.18 22.97; As20 4.01 7.09 21.23"}, {"state": "In in the second atomic layer", "formula": "Al₅₃InAs₅₄H₁₂", "forms_relaxed_by_dft": 1, "bonded_neighbours_Å": {"In16": "As13 2.61, As14 2.61, As28 2.65, As4 2.65"}, "bader_charges_e": {"In16": 0.8}, "gap_eV": {"r²SCAN+rVV10": 1.74, "HSE06-D3(BJ)": 2.08}, "band_edges_from_the_vacuum_eV": {"r²SCAN+rVV10": {"highest_filled": -5.72, "lowest_empty": -3.97}, "HSE06-D3(BJ)": {"highest_filled": -5.9, "lowest_empty": -3.82}}, "dipole_e_Å": 0.05, "positions_Å": "As4 2.00 4.18 23.77; As13 -0.10 1.28 21.33; As14 4.10 1.28 21.33; In16 2.00 2.81 21.50; As28 2.00 4.22 19.26"}, {"state": "In in the third atomic layer", "formula": "Al₅₃InAs₅₄H₁₂", "forms_relaxed_by_dft": 1, "bonded_neighbours_Å": {"In32": "As44 2.59, As28 2.61, As29 2.61, As20 2.63"}, "bader_charges_e": {"In32": 0.81}, "gap_eV": {"r²SCAN+rVV10": 1.76, "HSE06-D3(BJ)": 2.09}, "band_edges_from_the_vacuum_eV": {"r²SCAN+rVV10": {"highest_filled": -5.72, "lowest_empty": -3.96}, "HSE06-D3(BJ)": {"highest_filled": -5.9, "lowest_empty": -3.81}}, "dipole_e_Å": 0.04, "positions_Å": "As20 4.01 7.10 21.48; As28 1.89 4.07 19.35; As29 6.12 4.07 19.35; In32 4.01 5.59 19.32; As44 4.01 7.09 17.20"}, {"state": "In in the fourth atomic layer", "formula": "Al₅₃InAs₅₄H₁₂", "forms_relaxed_by_dft": 1, "bonded_neighbours_Å": {"In40": "As38 2.60, As37 2.60, As28 2.60, As52 2.60"}, "bader_charges_e": {"In40": 0.84}, "gap_eV": {"r²SCAN+rVV10": 1.73, "HSE06-D3(BJ)": 2.06}, "band_edges_from_the_vacuum_eV": {"r²SCAN+rVV10": {"highest_filled": -5.72, "lowest_empty": -3.99}, "HSE06-D3(BJ)": {"highest_filled": -5.91, "lowest_empty": -3.84}}, "dipole_e_Å": 0.04, "positions_Å": "As28 2.00 4.24 19.48; As37 -0.11 1.25 17.31; As38 4.12 1.25 17.31; In40 2.00 2.76 17.34; As52 2.00 4.25 15.20"}, {"state": "In in the sixth atomic layer", "formula": "Al₅₃InAs₅₄H₁₂", "forms_relaxed_by_dft": 1, "bonded_neighbours_Å": {"In64": "As61 2.59, As62 2.59, As52 2.60, As76 2.60"}, "bader_charges_e": {"In64": 0.84}, "gap_eV": {"r²SCAN+rVV10": 1.73, "HSE06-D3(BJ)": 2.07}, "band_edges_from_the_vacuum_eV": {"r²SCAN+rVV10": {"highest_filled": -5.73, "lowest_empty": -3.99}, "HSE06-D3(BJ)": {"highest_filled": -5.91, "lowest_empty": -3.84}}, "dipole_e_Å": 0.04, "positions_Å": "As52 2.00 4.25 15.44; As61 -0.11 1.25 13.32; As62 4.11 1.25 13.32; In64 2.00 2.76 13.31; As76 2.00 4.25 11.17"}]}, "run_times": ["r²SCAN+rVV10 relaxation in our DFT code, with the learned potential PET-MAD choosing the steps, 5 runs (120 atoms): 107 to 359 s each on 16 vCPUs (AMD EPYC, Intel Xeon).", "r²SCAN+rVV10 single point in our DFT code, with a search for lower electronic states, 5 runs (120 atoms): 202 to 605 s each on 16 vCPUs (AMD EPYC, AMD EPYC 9755, Intel Xeon).", "rev-vdW-DF2 single point in our DFT code, with a search for lower electronic states, 5 runs (120 atoms): 133 to 238 s each on 16 vCPUs (AMD EPYC, AMD EPYC 9755, Intel Xeon).", "RPBE single point in our DFT code, with a search for lower electronic states, 5 runs (120 atoms): 118 to 359 s each on 16 vCPUs (AMD EPYC, Intel Xeon).", "HSE06-D3(BJ) single point in our DFT code, with a search for lower electronic states, 4 runs (120 atoms): 1,044 to 2,026 s each on 16 vCPUs (AMD EPYC).", "a run of our DFT code that needed more memory, 5 runs (120 atoms): 981 to 3,728 s each on 16 vCPUs (AMD EPYC, AMD EPYC 9755, Intel Xeon).", "ωB97M-V single point in our DFT code, with a search for lower electronic states, 4 runs (120 atoms): 1,708 to 8,200 s each on 32 vCPUs (AMD EPYC, AMD EPYC 9755, Intel Xeon).", "HSE06-D3(BJ) single point in our DFT code, with a search for lower electronic states (120 atoms): 27 s on one H100.", "ωB97M-V single point in our DFT code, with a search for lower electronic states (120 atoms): 78 s on one H100."]}